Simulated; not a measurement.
{"formula": "SrCaMgSbAs", "space_group": "Cmc2_1", "property": "band gap", "method": {"name": "HSE06, without phonons or spin–orbit coupling, but for the values that name the coupling", "program": "dft", "known_error": "In our tests on 150 semiconductors to which it gave 1 to 4 eV, HSE06 missed the measured gap by 0.3 eV on average, and was up to about 1 eV too narrow in ionic ones."}, "notes": ["The change that spin–orbit coupling makes to the gap is from HSE06 made self-consistent with it.", "In our tests on 16 gaps under 4 eV, HSE06 with the coupling was 0.2 eV narrower than measured on average, and it can be 1 eV narrower in an ionic crystal.", "Coordinates of k are in the reciprocal axes of the conventional cell."], "values": {"band_gap_eV": 1.55, "gap_type": "indirect", "valence_top_at": "Γ", "conduction_bottom_at": "zone-boundary point k = (0, 1, 0)", "least_direct_gap_eV": 1.64, "least_direct_gap_at": "zone-boundary point k = (0, 1, 0)", "band_gap_with_spin_orbit_eV": 1.43, "least_direct_gap_with_spin_orbit_eV": 1.53}, "structure": {"cell": {"a": 4.46, "b": 16.428, "c": 8.04}, "sites": [["Sr", "4a", 0, 0.0456, 0], ["Ca", "4a", 0, 0.2106, 0.3671], ["Mg", "4a", 0, 0.3988, 0.1557], ["Sb", "4a", 0, 0.432, 0.8004], ["As", "4a", 0, 0.1796, 0.7333]], "relaxed_in": "r²SCAN+rVV10", "starting_structure": "a calculated one from the Open Quantum Materials Database"}, "ground_state": {"method": "r²SCAN+rVV10", "program": "dft", "energy_above_hull_meV_per_atom": 41, "band_gap_eV": 1.29, "band_gap_with_spin_orbit_eV": 1.19, "magnetic_order": "none"}, "run_times": {"this_property": ["HSE06 single point with band energies, 2 runs (10 atoms, bands at 1 k-point): 9 s (10 k-points) and 22 s (48 k-points) on 16 vCPUs (AMD EPYC).", "HSE06+SOC single point with band energies (10 atoms, 10 k-points, bands at 1 k-point): 41 s on 16 vCPUs (AMD EPYC).", "Together these used 19 vCPU-minutes."]}}